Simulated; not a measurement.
{"formula": "InSnCl3", "space_group": "R3c", "property": "Bader charges", "method": {"name": "r²SCAN+rVV10, with Bader's analysis of the density", "program": "our DFT code", "known_error": "In our tests on over 100 crystals, our DFT code's and VASP's mean charges of an element differed by 0.01 e in the median, and by about 0.3 e at most, in perchlorates, where our DFT code's match a calculation with all the electrons."}, "notes": ["A Bader charge is not an oxidation state: in a salt it's usually smaller, and in an alloy it also counts how the atoms share the space.", "Our own script averages the atoms' charges, and gives any maximum of the density on a bond between two like atoms of a non-metal or metalloid to those atoms.", "The values leave out spin–orbit coupling.", "The remaining notes are on the crystal's structure and ground state.", "The gap of a halide in r²SCAN+rVV10 is typically 25 to 35% too narrow, by our tests."], "caution": "The crystal's structure or ground state is in some doubt; see the notes after the results.", "structure": {"cell": {"a": 8.131, "c": 15.473}, "sites": [["In", "6a", 0, 0, 0], ["Sn", "6a", 0, 0, 0.2543], ["Cl", "18b", 0.0949, 0.4057, 0.3153]], "relaxed_in": "r²SCAN+rVV10", "starting_structure": "a calculated one from the Alexandria database"}, "values": {"mean_charges_e": {"In": 0.8, "Sn": 1.3, "Cl": -0.7}, "mean_basin_volumes_Å3": {"In": 31.0, "Sn": 24.6, "Cl": 30.7}}, "ground_state": {"method": "r²SCAN+rVV10", "program": "our DFT code", "energy_above_hull_meV_per_atom": 56, "magnetic_order": "none"}, "notes_on_the_results": {"notes": ["The remaining notes are on the crystal's structure and ground state.", "The crystal's relaxation moved far from the starting structure.", "Another structure of this formula, one from the Materials Project in space group Fmm2, lies 9 meV per atom below the crystal."]}, "run_times": {"this_property": ["Our DFT code, r²SCAN+rVV10 single point with Bader charges (10 atoms, 175 k-points): 43 s on 4 vCPUs (Intel Xeon)."]}}